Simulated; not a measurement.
{"formula": "Ga2O3", "space_group": "C2/m", "property": "point defect", "of": {"defect": "Cu on Ga's site", "site": ["Ga", "4i", 0.3413, 0, 0.1855]}, "method": {"name": "r²SCAN supercell at one k-point, searched from several starting structures in PBEsol, corrected for its size, and set against HSE06's band edges, with the energies of the states that are stable or nearly so from a larger supercell of 160 atoms", "program": "VASP 6.6.1, with our DFT code for the band edges and the permittivity, and pydefect 0.10.1 for the correction", "known_error": "This sort of defect wasn't checked systematically, but donors' levels deeper than 0.1 eV were 0.4 eV from measured ones on average, and anion vacancies' 0.6 eV; formation energies were 0.5 eV off for Schottky and Frenkel pairs, nearly all in halides, and a like calculation of neutral oxygen vacancies was 0.8 eV off; those tests had no larger supercell. This method failed a later check on 3d metals on a host atom's site, though it would have passed without the cases in Ge. It missed 8 of 35 measured levels, and we allowed at most a fifth. With each missed one put at a band edge, it was off by 19% of the gap on average, and a guess of mid-gap by 23%. That leaves out 10 more, which it hadn't been run for. Of the 19 in hosts other than Ge it missed 1, and was off by 10%, against that guess's 24%."}, "notes": ["Where Cu has a partly filled d or f shell, its levels are less sure, since r²SCAN misplaces such a shell.", "The remaining notes are on the crystal's structure and ground state.", "The gap in r²SCAN is typically 20 to 30% too narrow, by our tests."], "caution": "Some of these results are doubtful; see the notes after them.", "values": {"host_band_gap_eV": 4.18, "stable_charges": [0, -1], "further_charges_may_be_stable": true, "transition_levels": [{"charges": "0/-1", "above_valence_band_eV": 2.65, "below_conduction_band_eV": 1.53}], "formation_energy_with_fermi_level_at_valence_band_top_eV": {"0": 1.0, "-1": 3.65, "-2": 8.46}, "formation_energy_with_fermi_level_in_mid_gap_eV": 1.0, "growth_for_these_energies": {"favours_the_defect": "most", "chemical_potentials_from_elements_at_0_K_eV": {"Cu": -0.44, "Ga": -3.57}, "in_equilibrium_with": ["O₂ gas at 1000 K and 1 bar", "solid CuO from the Materials Project"]}, "unpaired_electrons": {"0": 2, "-1": 1}, "capture_of_a_carrier": {"charge_before": -1, "captures": "hole", "zero_phonon_line_eV": 2.65, "relaxation_energy_eV": 0.82, "mean_phonon_energy_meV": 56, "huang_rhys_factor": 14.7, "classical_barrier_to_nonradiative_capture_eV": 1.01, "emission_peak_if_radiative_eV": 1.82, "emission_width_at_300_K_eV": 0.57}}, "structure": {"cell": {"a": 12.255, "b": 3.039, "c": 5.808, "beta": 103.81}, "sites": [["Ga", "4i", 0.0905, 0, 0.2948], ["Ga", "4i", 0.3413, 0, 0.1855], ["O", "4i", 0.1642, 0, 0.6092], ["O", "4i", 0.1733, 0, 0.0635], ["O", "4i", 0.4963, 0, 0.7562]], "relaxed_in": "r²SCAN", "starting_structure": "a measured one from the Crystallography Open Database"}, "ground_state": {"method": "r²SCAN", "program": "our DFT code", "energy_above_hull_meV_per_atom": 0, "magnetic_order": "none"}, "notes_on_the_results": {"notes": ["Charges from +2 to −4 were calculated, in a supercell of 80 atoms whose images lie 9.5 Å apart. There, at one mean-value k-point, away from Γ, VASP relaxed 104 defect structures with PBEsol, and then, with r²SCAN, the best at each charge that the defect held. A relaxation stops, often at its first step in the second functional, once it is predicted to gain under 4 meV more in the first or 8 meV in the second, and that gain is counted. One that runs out of steps may have up to 50 meV left. The size correction (after Kumagai and Oba) uses a static permittivity of 10.0 to 12.4 by axis. Each of two sites of Ga had its own search through the charges. The numbers here are for the site Ga2, on which the defect costs least in r²SCAN, to within 0.05 eV, at a charge of 0.", "Aligned by the mean electrostatic potential, HSE06's valence-band top lies 0.85 eV below r²SCAN's, and its conduction-band bottom 0.33 eV above r²SCAN's, whose gap is 3.00 eV with the supercell's settings. Unless it is said below, a deep level stays put while those edges move, so its depth changes by that edge's shift.", "With r²SCAN, VASP also relaxed the states that are stable or nearly so in a larger supercell, of 160 atoms whose images lie 12.2 Å apart, and corrected them likewise. That changed their energies by −0.08 eV at +2, −0.01 eV at 0 and 0.00 eV at −1. The results include those changes, while the structures, the relaxation that follows a capture and any other state's energy are the first cell's. Counting from the valence-band top, the first cell alone gave (+2/0) at 0.44 eV; (0/−1) at 2.65 eV. Not all of that is settled.", "At a charge of −1, with one unpaired electron and 72% of the atoms' spin on one Cu, it has 6 O at 1.94 to 2.28 Å, where Ga had 6 O at 1.94 to 2.08 Å. At a charge of 0, with two unpaired electrons and 52% of the atoms' spin on one Cu, it has 6 O at 1.94 to 2.06 Å, where Ga had 6 O at 1.94 to 2.08 Å. At a charge of +2, it has 6 O at 1.88 to 2.01 Å, where Ga had 6 O at 1.94 to 2.08 Å.", "At a charge of −1 the defect can capture a hole from the valence-band top, which frees 2.65 eV. The atoms then move, by 1.7 amu^½ Å in mass-weighted distance, and give 0.82 eV to phonons, so the emission peaks at 1.82 eV. Of that relaxation, 0.34 eV is the correction for the cell's size, mostly for the ions' polarisation beyond it. The motion and its forces are only those within the cell. By the forces that set off that motion, the phonons' mean energy is 56 meV, and so the Huang–Rhys factor is 15. That makes the band 0.51 eV wide at half its height in the cold, and 0.57 eV at 300 K. The two states' parabolas cross 1.0 eV up, which is the classical barrier to capture without light. Any error in HSE06's gap passes into these energies. Stiff modes rule the phonons' mean energy, so the Huang–Rhys factor is a lower bound. The hole is taken from its band's edge, though by this method it first traps itself in this crystal, by 0.68 eV, which would lower the zero-phonon line by as much. In our tests in GaN, this method's emission peaks were 0.15 to 0.9 eV too low.", "The levels on the other site are only for information, and are from r²SCAN's energies in the first supercell, counted from HSE06's valence-band top. On Ga1 it costs 0.80 eV more in mid-gap, and has (+3/+1) at 0.21 eV; (+1/0) at 1.05 eV; (0/−1) at 2.00 eV.", "At a charge of +2, but for the move of the valence-band top to HSE06's, holes are bound hardly more deeply than in the perfect crystal, if at all, and may lie on the host. So that charge isn't counted. Whether a charge more positive than 0 is stable isn't known, since that turns on an energy that this method can't give.", "These numbers aren't settled, and are only for information. With the Fermi level at the valence-band top, the formation energy came out at 0.04 eV at a charge of +2. Counted from the valence-band top, the runs put the level (+2/0) at 0.48 eV.", "O₂ is taken as no richer than at 1000 K and 1 bar, and all else is at 0 K. With the Fermi level less than 0.53 eV below the conduction-band bottom its energy is below zero, so it would form until it had pushed the Fermi level back.", "Each charge's spin was chosen in PBEsol, at a k-point that splits degenerate levels, so a higher one may be the true one. Only the nearest neighbours are listed, so longer bonds may be left out. An element's sites are numbered in the order in which the structure lists them. HSE06 often makes so wide a gap too narrow, by a few tenths of an eV or, in the widest, by over 2 eV, so levels may lie further from one edge or both than is given, and one just inside the true gap may be missed. The edges' error also passes into the formation energies of charged states, and of those with a shallow or localised carrier."]}, "run_times": {"this_property": ["Our DFT code, r²SCAN single point (10 atoms, 96 k-points): 14 s on 4 vCPUs (Intel Xeon).", "Our DFT code, HSE06 single point with band energies (10 atoms, 72 k-points, bands at 5 k-points): 32 s on 16 vCPUs (Intel Xeon).", "Our DFT code, r²SCAN single point with band energies (10 atoms, 200 k-points, bands at 4 k-points): 5 s on 4 vCPUs (Intel Xeon).", "Our DFT code, r²SCAN DFPT Γ-point phonons, permittivity and Born charges with their ground state (10 atoms, 96 k-points, 96-point k-mesh for the density and further k-points of its own for the field's response): 20 s on 16 vCPUs (Intel Xeon).", "pydefect, finite-size charge corrections, 93 runs: 2 to 3 s each on 4 vCPUs (AMD EPYC), summing to 3.4 min.", "Its runs, timed or not, include those on the perfect crystal, and any on an element, but not those behind its hull of competing phases."]}}